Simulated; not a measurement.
{"formula": "Ba3Pd2Bi4", "space_group": "C2/m", "property": "electric field gradients and quadrupole couplings", "method": {"name": "r²SCAN+rVV10", "program": "our DFT code", "known_error": "In our tests on 74 crystals, 83 quadrupole couplings of various elements lay typically 10% from the measured ones, and within 25% four times in five, though small ones can be far off."}, "notes": ["The gradients are for atoms at rest. Vzz is the tensor's principal value of largest size. A coupling is the size of eQVzz/h, for the isotope's tabulated quadrupole moment Q (Stone, IAEA, INDC(NDS)-0833, 2021, and for Bi arXiv:2503.19488). A site's number counts its element's sites in the structure's order. The gradients are calculated with harder PAW data than usual, which can change the gradients at elements other than Bi by about a tenth.", "Spin–orbit coupling is left out, which can move the gradients at and beside Bi. In our tests it moved some heavy elements' by next to nothing, and Bi's in Bi₂Se₃ by over half.", "The gradient at Pd is what is left of large parts that cancel. In our repeats of gradients over 0.3 × 10²¹ V/m² that passed our other checks, our DFT code's and VASP's sizes differed by over a quarter at 3 of 36 sites of Pd and 12 of 55 of Pt."], "caution": "Some of these results are doubtful; see the notes after them.", "structure": {"cell": {"a": 12.362, "b": 4.893, "c": 9.501, "beta": 99.08}, "sites": [["Ba", "2a", 0, 0, 0], ["Ba", "4i", 0.3879, 0, 0.302], ["Pd", "4i", 0.2891, 0, 0.5878], ["Bi", "4i", 0.0986, 0, 0.3858], ["Bi", "4i", 0.2889, 0, 0.8985]], "relaxed_in": "r²SCAN+rVV10", "starting_structure": "a calculated one from the Alexandria database"}, "values": {"sites": {"Ba1": {"Vzz_1e21_V_per_m2": -7.54, "asymmetry": 0.86, "isotope": "137Ba", "quadrupole_coupling_size_MHz": 43.0, "highest_NQR_line_MHz": 24.0}, "Ba2": {"Vzz_1e21_V_per_m2": 3.96, "asymmetry": 0.16, "isotope": "137Ba", "quadrupole_coupling_size_MHz": 22.6, "highest_NQR_line_MHz": 11.3}, "Pd": {"Vzz_1e21_V_per_m2": 6.72, "asymmetry": 0.1, "isotope": "105Pd", "quadrupole_coupling_size_MHz": 107, "highest_NQR_line_MHz": 32.1}, "Bi1": {"Vzz_1e21_V_per_m2": 46.5, "asymmetry": 0.86, "Vzz_axis": "at 83° to its shortest bond (to Pd)", "isotope": "209Bi", "quadrupole_coupling_size_MHz": 475, "highest_NQR_line_MHz": 74.1}, "Bi2": {"Vzz_1e21_V_per_m2": -87.5, "asymmetry": 0.36, "Vzz_axis": "at 67° to its shortest bond (to Pd)", "isotope": "209Bi", "quadrupole_coupling_size_MHz": 892, "highest_NQR_line_MHz": 147}}}, "ground_state": {"method": "r²SCAN+rVV10", "program": "our DFT code", "energy_above_hull_meV_per_atom": 45, "magnetic_order": "none"}, "notes_on_the_results": {"notes": ["By Löwdin's projections, Bi1's p orbital along the axis of Vzz holds 1.04 electrons, and the two across it 1.22 each on average; Bi2's p orbital along the axis of Vzz holds 1.38 electrons, and the two across it 1.02 each on average. These counts move charge from anions to cations, so they compare only between sites with like neighbours, and to about 0.03 electron. In our tests such counts followed large changes of a gradient, but not always those of about 10%.", "At Ba1, Ba2 and Pd, a coarser mesh of k-points may change the gradient by up to a quarter, or by 0.04 × 10²¹ V/m² where it is small.", "Where the asymmetry is near 1, Vzz's sign and axis say little.", "The remaining notes are on the crystal's structure and ground state.", "Another structure of this formula, one from Alexandria in space group C2/m too but with its atoms arranged differently, lies 13 meV per atom below the crystal."]}, "run_times": {"this_property": ["Our DFT code, r²SCAN+rVV10 single point with electric field gradients, 2 runs (9 atoms, 800 eV cutoff): 96 s (768 k-points) and 3.1 min (1,600 k-points) on 16 vCPUs (AMD EPYC).", "Our DFT code, r²SCAN+rVV10 single point (9 atoms, 320 k-points): 19 s on 16 vCPUs (AMD EPYC).", "Together these used 80 vCPU-minutes."]}}